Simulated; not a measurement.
{"formula": "Mn2GeO4", "space_group": "Pnma", "property": "band gap and magnetic moments under pressure", "method": {"name": "r²SCAN+U (U = 1.7 eV on Mn), from cells of slightly less and more volume with the shape and atoms relaxed, at 0 K", "program": "dft", "known_error": "In our tests of r²SCAN on nine mostly stiff crystals without moments, the gap's dE/d ln V was on average 1.0 eV from the measured one and its dE/dP 7 meV per GPa, though a soft crystal's error per GPa can be many times that, and those tests say nothing of a magnet's slopes."}, "notes": ["The remaining notes are on the crystal's structure and ground state.", "In our tests on oxides of divalent Mn or Ni, the gap in r²SCAN with a U was mostly too narrow, by up to 1.8 eV.", "r²SCAN+U can choose the wrong magnetic order, or give one to a crystal that really has none."], "caution": "Some of these results are doubtful; see the notes after them.", "values": {"gap_slope_with_pressure_meV_per_GPa": null, "gap_slope_with_log_volume_eV": null, "least_direct_gap_slope_with_log_volume_eV": 0.09, "log_moment_slope_with_log_volume": 0.08, "hydrostatic_bulk_modulus_GPa": 119}, "measured": ["Measured: bulk modulus 123 GPa (olivine, powder, 300 K, high-pressure synchrotron x-ray diffraction)."], "structure": {"cell": {"a": 10.704, "b": 6.311, "c": 5.067}, "sites": [["Mn", "4a", 0, 0, 0], ["Mn", "4c", 0.2201, 0.25, 0.489], ["Ge", "4c", 0.4031, 0.25, 0.9341], ["O", "4c", 0.0537, 0.25, 0.7198], ["O", "4c", 0.4064, 0.25, 0.2775], ["O", "8d", 0.1652, 0.5295, 0.2743]], "relaxed_in": "r²SCAN+U (U = 1.7 eV on Mn)", "starting_structure": "a calculated one from the Materials Project"}, "ground_state": {"method": "r²SCAN+U", "program": "dft", "energy_above_hull_meV_per_atom": 0, "band_gap_eV": 1.88, "magnetic_order": "antiferromagnetic"}, "notes_on_the_results": {"notes": ["With 2% less and more volume (steps of 0.02 in ln V), and the shape and atoms relaxed, in the same magnetic order, the pressure changes by +2.47 and −2.27 GPa, which is a bulk modulus of 119 GPa. Each 1% of volume changes a by 0.48%, b by 0.32% and c by 0.20%.", "The r²SCAN+U gap changes by −12 meV when squeezed and by +1 meV when stretched. Those make no single slope, as the top of the valence bands moves to another k-point when squeezed. The squeezed side alone gives a dE/d ln V of 0.58 eV and the stretched side 0.03, and neither counts as a result.", "The least direct gap changes by −4 meV when squeezed and by 0 meV when stretched, so its dE/d ln V is 0.09 eV and its dE/dP is −0.8 meV per GPa. The two sides differ, so that slope is rough.", "The integral of the spin density's size, which is 1.39 μB per atom, changes by −0.15% when squeezed and by +0.15% when stretched, so d ln m/d ln V is 0.08.", "A slope of under 1 eV in the volume is within the method's error, so even its sign is unsure."]}, "run_times": {"this_property": ["r²SCAN+U relaxation in a fixed cell, 6 runs (28 atoms, 120 k-points, spin-polarised): from 38 s (1 step) to 78 s (4 steps) on 16 vCPUs (AMD EPYC), summing to 5.9 min.", "r²SCAN+U single point with band energies, 3 runs (28 atoms, 120 k-points, spin-polarised): from 38 s to 46 s (both of those: bands at 47 k-points) on 16 vCPUs (AMD EPYC), summing to 2.1 min.", "Together these used 2.1 vCPU-hours."]}}